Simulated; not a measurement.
{"formula": "PdSnS3", "space_group": "C2/m", "property": "Seebeck coefficient against doping and temperature", "of": {"carriers": "holes"}, "method": {"name": "Boltzmann equation at a constant relaxation time, on r²SCAN's bands with spin–orbit coupling and without rVV10", "program": "The DFT code and BoltzTraP2 26.3.1", "known_error": "In our only tests with gaps over 1 eV in r²SCAN, on three oxides and TiCoSb, whose gaps reach 2.2 eV, it fell short of all 14 measured coefficients, typically by a third. Our checks add no k-points between the lines that a note describes, so a value can occasionally be off by several times what they show, above all where many bands cross near an edge, as in a supercell."}, "notes": ["Each mass is that of one parabolic band with as many holes and the same conductivity or Seebeck coefficient. Those are of the holes alone, and count the undoped crystal's own among them.", "The values without an axis are for grains of all orientations side by side. In so low a symmetry the axes are the conductivity's principal ones, which are found anew at each doping and temperature.", "While one sign of carrier conducts, the coefficient depends on how the relaxation time changes with energy, and not on its length. The second set of values has scattering in proportion to the density of states, which in doped crystals missed measurements by more, nearly always falling short, and sometimes had the wrong sign.", "The highest power factor is sought among the dopings of 10¹⁷ to 10²¹ per cm³ that give the coefficient the carriers' own sign, and leave the Fermi level within 0.5 eV of the gap.", "Doping only moves the Fermi level in the static crystal's bands, which is crude at 10²¹ per cm³. Phonon drag and polarons are left out, and whether the crystal can be so doped or so heated isn't calculated.", "The remaining notes are on the crystal's structure and ground state.", "The gap in r²SCAN+rVV10 is typically 20 to 30% too narrow, by our tests."], "caution": "Some of these results are doubtful; see the notes after them.", "values": {"net_doping_per_cm3": [1e+18, 1e+19, 1e+20, 1e+21], "seebeck_coefficient_microvolt_per_K": {"300 K": [530, 333, 147, 42], "600 K": [620, 423, 231, 91], "900 K": [624, 488, 294, 131]}, "seebeck_coefficient_with_scattering_by_density_of_states_microvolt_per_K": {"300 K": [493, 296, 109, -15], "600 K": [562, 364, 169, 4], "900 K": [514, 413, 218, 40]}, "seebeck_coefficient_by_axis_microvolt_per_K": {"best conducting": {"300 K": [518, 321, 139, 59], "600 K": [612, 415, 245, 104], "900 K": [615, 502, 308, 141]}, "second": {"300 K": [531, 334, 151, 35], "600 K": [632, 435, 229, 91], "900 K": [646, 491, 298, 134]}, "third": {"300 K": [549, 351, 155, 17], "600 K": [616, 418, 216, 62], "900 K": [606, 464, 268, 105]}}, "conductivity_over_relaxation_time_1e18_per_ohm_m_s": {"300 K": [0.022, 0.22, 2.2, 14], "600 K": [0.019, 0.19, 1.8, 12], "900 K": [0.015, 0.15, 1.4, 10]}, "conductivity_over_relaxation_time_by_axis_1e18_per_ohm_m_s": {"best conducting": {"300 K": [0.026, 0.26, 2.5, 18], "600 K": [0.021, 0.21, 2.0, 16], "900 K": [0.018, 0.17, 1.6, 13]}, "second": {"300 K": [0.023, 0.23, 2.2, 17], "600 K": [0.02, 0.2, 2.0, 14], "900 K": [0.016, 0.16, 1.5, 12]}, "third": {"300 K": [0.017, 0.17, 1.8, 7.7], "600 K": [0.016, 0.16, 1.5, 7.4], "900 K": [0.012, 0.11, 1.1, 6.3]}}, "undoped_seebeck_coefficient_microvolt_per_K": {"600 K": -516, "900 K": -385}, "undoped_seebeck_coefficient_with_scattering_by_density_of_states_microvolt_per_K": {"600 K": -717, "900 K": -493}, "undoped_seebeck_coefficient_by_axis_microvolt_per_K": {"best conducting": {"600 K": -654, "900 K": -488}, "second": {"600 K": -586, "900 K": -456}, "third": {"600 K": 68, "900 K": 110}}, "undoped_conductivity_over_relaxation_time_1e18_per_ohm_m_s": {"600 K": 8.7e-05, "900 K": 0.0065}, "undoped_conductivity_over_relaxation_time_by_axis_1e18_per_ohm_m_s": {"best conducting": {"600 K": 0.00012, "900 K": 0.0095}, "second": {"600 K": 0.0001, "900 K": 0.0072}, "third": {"600 K": 4.1e-05, "900 K": 0.003}}, "undoped_carriers_of_each_sign_per_cm3": {"600 K": 1200000000000000.0, "900 K": 1.2e+17}, "fermi_level_below_the_valence_band_top_eV": {"300 K": [-0.1, -0.04, 0.04, 0.22], "600 K": [-0.25, -0.13, 0.0, 0.19], "900 K": [-0.44, -0.26, -0.08, 0.15]}, "conductivity_mass_in_electron_masses": {"300 K": [1.3, 1.3, 1.3, 2.0], "600 K": [1.5, 1.5, 1.5, 2.3], "900 K": [1.9, 1.9, 2.0, 2.7]}, "seebeck_mass_in_electron_masses": {"300 K": [1.3, 1.3, 1.3, 1.4], "600 K": [1.3, 1.3, 1.3, 1.6], "900 K": [1.5, 1.5, 1.5, 1.7]}, "highest_power_factor_over_relaxation_time_1e10_W_per_m_K2_s": {"300 K": 4.7, "600 K": 12, "900 K": 18}, "doping_at_that_power_factor_per_cm3": {"300 K": 1e+20, "600 K": 3e+20, "900 K": 6e+20}, "seebeck_coefficient_at_that_power_factor_microvolt_per_K": {"300 K": 145, "600 K": 148, "900 K": 158}, "gap_of_these_bands_eV": 1.16}, "structure": {"cell": {"a": 14.735, "b": 3.595, "c": 9.247, "beta": 107.76}, "sites": [["Pd", "4i", 0.1193, 0, 0.4732], ["Sn", "4i", 0.4127, 0, 0.1864], ["S", "4i", 0.1324, 0, 0.9915], ["S", "4i", 0.3184, 0, 0.3606], ["S", "4i", 0.4154, 0, 0.6992]], "relaxed_in": "r²SCAN+rVV10", "starting_structure": "a guess, made by putting other elements into another crystal's structure, and relaxing or resizing it with learned potentials"}, "ground_state": {"method": "r²SCAN+rVV10", "program": "dft", "energy_above_hull_meV_per_atom": 88, "magnetic_order": "none"}, "notes_on_the_results": {"notes": ["The undoped crystal's own electrons and holes change the coefficient by 10 μV/K or more up to 10¹⁸ per cm³ at 900 K, and the second set's often at heavier doping and lower temperature too. Those values hang on the gap, and on giving electrons and holes the same relaxation time. r²SCAN usually makes a gap too narrow. HSE06 gives these bands a gap of 1.97 eV.", "The bands have a gap of 1.16 eV, against a gap of 1.16 eV without spin–orbit coupling.", "Within 0.3 eV of their top, the valence bands have maxima at the zone-boundary point k = (0, 0, 0.5) (one valley) and at the zone-boundary point k = (0, 0, 0.5) (one valley, 0.28 eV lower). Here k is in the reciprocal axes of the conventional cell. Valleys with a barrier of under 15 meV between them count as one. Where two bands cross, the interpolation can make the crossing look like a valley.", "The sums count the calculated bands' states within 1.2 eV of the band edges, with BoltzTraP2's limit on the Fermi function's argument (fd._FD_XMAX) set to 60. For the second set, our script finds the mean squared velocity at each energy in bins of 0.005 meV, on up to eight randomly shifted k-meshes.", "BoltzTraP2 interpolated the bands from 1,530 k-points that symmetry leaves distinct, and misses further points near the edges by about 1 meV. The crystal's lattice planes lie up to 8.8 Å apart, so each k-point near a band edge was put on a line of 16 across the zone, at right angles to those planes. As a check, the sums were repeated with lines of half as many, and with a Fourier series that is smoother from one line to the next, each time with other random shifts. That changes the given tables of Seebeck coefficients and conductivities by 1% or less, with a coefficient's size taken as at least 86 μV/K and at most 500.", "The undoped values hang on the gap, and the coefficient above all on the assumption that electrons and holes have the same relaxation time. At 600 K they hold only for a perfect crystal, since a real one's defects can outnumber so few carriers. At 300 K so few carriers cross the gap that they aren't given."]}, "run_times": {"this_property": ["r²SCAN single point, 2 runs (10 atoms): 9 s (60 k-points) and 18 s (180 k-points) on 4 vCPUs (AMD EPYC).", "r²SCAN single point with band energies (10 atoms, 60 k-points, bands at 89 k-points): 10 s on 16 vCPUs (AMD EPYC).", "r²SCAN single point with band energies, 2 runs (10 atoms, 60 k-points): 13 s (bands at 30 k-points) and 15 s (bands at 46 k-points) on 4 vCPUs (AMD EPYC).", "r²SCAN+SOC single point with band energies, 3 runs (10 atoms, 60 k-points): from 18 s (bands at 150 k-points) to 60 s (bands at 56 k-points) on 16 vCPUs, summing to 98 s.", "r²SCAN+SOC single point with band energies, 6 runs (10 atoms, 60 k-points): from 52 s to 2.2 min (both of those: bands at 214 k-points) on 16 vCPUs (Intel Xeon), summing to 7.9 min.", "BoltzTraP2, band interpolation and Boltzmann transport, 3 runs (10 atoms, 11 bands): from 9 s (774 irreducible k-points) to 20 s (1,530 irreducible k-points) on 4 vCPUs (AMD EPYC), summing to 48 s.", "BoltzTraP2, band interpolation and search for valleys (10 atoms, 11 bands, 256 irreducible k-points): 2 s on 4 vCPUs (AMD EPYC).", "Together these used 2.7 vCPU-hours."]}}